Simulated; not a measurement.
{"capacitor": "A film of tetragonal (P4mm) PbTiO₃ (001), 17 cation planes thick, ending in TiO₂, at the polar bulk's lattice, on SrO-ended SrRuO₃(001) and under Ag(001)", "model": "It's a periodic stack at 0 K, which starts as one domain with abrupt, coherent interfaces, though the search may move their outermost anions. The two electrodes' slabs touch across the cell's boundary, which shorts the capacitor. The cell's area is 15.0 Å², each plane has 1 of the film's cations, and the electrodes are strained onto it. All but three planes at each face of the film move sideways as one, so in its middle the octahedra can't tilt, nor the film polarise in its plane. Each electrode is centred on the fourfold axis of a simple perovskite's cell, and the stack is held to whatever symmetry it has.", "method": "Plane-wave PAW DFT in VASP 6.6.1 at 520 eV, with 9 irreducible k-points, Gaussian smearing of 0.15 eV and no spin. For each face the learned potential PET-MAD proposed structures, from the registries that keep a simple perovskite's fourfold axis, at one orientation of the electrode. Where it found several low ones, they were ranked by three DFT steps each, in a film of 9 cation planes whose middle was held as in the bulk. PET-MAD alone chose the two electrodes' registry on each other. The whole stack's atoms and its third cell vector were then relaxed in r²SCAN+rVV10, with PET-MAD proposing the steps. Every other method is a single point on that structure. A barrier is the distance from the Fermi level to the film's band edge, extrapolated to its outermost cations along the straight line of the electrostatic potential at its middle's atoms, whose slope is the field. In a polar (001) fluorite that line is fitted with a tail from each face, which falls to 31% a plane, so its field is the one that the middle would have without the faces' distortions. r²SCAN+rVV10's edges are those of a crystal that repeats the film's middle, on a Γ-centred mesh and without spin–orbit coupling. Each other method's edges are those, moved by its difference from r²SCAN+rVV10 in the bulk. r²SCAN+rVV10, PBEsol, LDA and RPBE, whose gaps are too small, are each self-consistent in the whole stack, as is TASK, whose gap is wider. The values with HSE06's edges keep r²SCAN+rVV10's potential and Fermi level in the stack. HSE06's shift of the bulk's edges is calculated with the PAW file Pb_d, and everything else with Pb_d_GW. The polarisation is the Berry phase of the crystal that repeats the middle, and the displacement field adds the electrons' response to the film's field, by PBEsol's optical permittivity. A layer's offset is null where it lacks a fifth or more of the bulk's anions. A contact is a pair within 1.2 times the sum of its covalent radii, and isn't a bond where anions lie between two metals.", "known_errors": "These ideal interfaces miss our marks against measured ones, which are rough, oxidised and full of defects. Our 52 barriers with HSE06's edges are a mean of 0.6 eV (28%) off, counting three that we couldn't calculate as wholly wrong, and their changes between electrodes 0.47 eV (94%), with 71% of signs right. In GaN the Fermi level always came out too near the valence band, by up to 1.2 eV. In our own tests, HSE06 in the whole stack differed from its edges alone by a mean of 0.15 eV, and by up to 0.7 (25%). An electrode twice as thick moved two stacks' barriers by up to 0.07 eV (3%), and Quantum ESPRESSO matched VASP's PBEsol barriers to a mean of 0.01 eV (under 1%). The barriers' changes on switching also miss our mark. Eight are a mean of 0.7 eV (130%) from measured ones, which is worse than guessing no change. SrRuO₃'s screening length on BaTiO₃ is 2.1 and 3.4 times two measured ones. An electrode twice as thick moved two stacks' changes by 0.05 eV (14 and 10%). Faces of nearly the same energy can have very different barriers, and the search can miss a lower one. Between HfO₂, Hf₀.₅Zr₀.₅O₂ and ZrO₂ on one electrode, beyond the usual shift between those films, 30% of the barriers differed by over 0.25 eV (14% of their mean), and the worst by 2.5 eV, which can reverse the change on switching. So such a difference may come from the face that was found, and not from the film or electrode.", "numerical_checks": {"polarised_upwards": "The relaxation took 18 DFT points, and left a largest force of 0.011 eV/Å. A single point with spin ended with moments of up to 1.38 µB, on Ru, and an energy 0.641 eV a cell lower. A finer k-mesh moves PBEsol's barriers by up to 0.101 eV (6.0% of its gap), and the voltage across the film from 1.081 to 1.111 V (by 3%). Spin moves r²SCAN+rVV10's barriers by up to 0.028 eV (1.4% of its gap), and the voltage across the film from 1.216 to 1.184 V (by 3%).", "polarised_downwards": "The relaxation took 14 DFT points, and left a largest force of 0.011 eV/Å. A single point with spin ended with moments of up to 1.38 µB, on Ru, and an energy 0.637 eV a cell lower. A finer k-mesh moves PBEsol's barriers by up to 0.105 eV (6.2% of its gap), and the voltage across the film from 1.081 to 1.116 V (by 3%). Spin moves r²SCAN+rVV10's barriers by up to 0.027 eV (1.3% of its gap), and the voltage across the film from 1.219 to 1.186 V (by 3%)."}, "doubts": ["Some of these results are doubtful; see the notes after them."], "the_film's_bulk": {"lattice": "stress-free", "atoms_in_its_cell": 5, "that_cell's_r²SCAN+rVV10_edges_A": [3.879, 3.879, 4.179], "angles_deg": [90.0, 90.0, 90.0], "gaps_eV": {"r²SCAN+rVV10": 2.04, "PBEsol": 1.7, "LDA": 1.64, "RPBE": 1.78, "TASK": 2.55, "HSE06": 2.94}, "the_polar_phase's_r²SCAN+rVV10_polarisation_across_the_film_uC_per_cm2": 91.8, "its_PBEsol_optical_permittivity": 6.77}, "the_bottom_electrode": {"crystal": "cubic perovskite SrRuO₃", "face": "SrO-ended SrRuO₃(001)", "r²SCAN+rVV10_bulk_a_b_c_A": [3.919, 3.919, 3.919], "principal_strains_to_fit_the_film_percent": [-1.0, -1.0], "atomic_planes": 7, "atoms_in_its_first_plane": {"Sr": 1, "O": 1}}, "the_top_electrode": {"crystal": "fcc Ag", "face": "Ag(001)", "r²SCAN+rVV10_bulk_a_b_c_A": [4.084, 4.084, 4.084], "principal_strains_to_fit_the_film_percent": [-5.0, -5.0], "atomic_planes": 5, "atoms_in_its_first_plane": {"Ag": 2}}, "polarised_upwards": {"outcome": "Its polarisation reversed.", "between_the_outermost_cation_planes_A": 32.44, "barriers_at_the_bottom_and_top_eV": {"HSE06's edges on r²SCAN+rVV10's line-up": {"for_electrons": [1.41], "for_holes": [1.47]}, "r²SCAN+rVV10": {"for_electrons": [-0.33, 0.88], "for_holes": [2.31, 1.09]}, "PBEsol": {"for_electrons": [-0.33, 0.75], "for_holes": [1.96, 0.88]}, "LDA": {"for_electrons": [-0.33, 0.7], "for_holes": [1.9, 0.87]}, "RPBE": {"for_electrons": [-0.32, 0.77], "for_holes": [2.04, 0.94]}, "TASK": {"for_electrons": [-0.34, 1.05], "for_holes": [2.82, 1.44]}, "PBEsol_on_a_finer_k-mesh": {"for_electrons": [-0.26, 0.85], "for_holes": [1.89, 0.78]}, "r²SCAN+rVV10_with_spin": {"for_electrons": [-0.33, 0.85], "for_holes": [2.31, 1.12]}}, "r²SCAN+rVV10_in_the_middle": {"upward_polarisation_of_its_structure_at_no_field_uC_per_cm2": -67.9, "upward_displacement_field_uC_per_cm2": -65.6, "strain_across_the_film_percent": -2.7}, "r²SCAN+rVV10_cation_planes_from_the_bottom": {"height_A": [0.0, 1.92, 4.04, 5.97, 8.09, 10.04, 12.16, 14.1, 16.23, 18.17, 20.29, 22.23, 24.36, 26.3, 28.42, 30.41, 32.44], "cations'_offset_above_their_layer's_anions_A": [-0.19, -0.29, -0.24, -0.31, -0.25, -0.31, -0.25, -0.31, -0.25, -0.31, -0.25, -0.31, -0.25, -0.3, -0.26, -0.25, -0.3], "that_offset_in_the_bulk_A": [0.34, 0.47, 0.34, 0.47, 0.34, 0.47, 0.34, 0.47, 0.34, 0.47, 0.34, 0.47, 0.34, 0.47, 0.34, 0.47, 0.34], "states_at_the_Fermi_level_per_eV_and_cation": [0.26, 0.0044, 0.3, 0.0024, 0.063, 0.00061, 0.0017, 6.7e-05, 1.6e-05, 7.7e-06, 5.6e-06, 6e-06, 6.1e-05, 0.00012, 0.0019, 0.0038, 0.017], "cations'_mean_Bader_charge_e": [2.27, 1.43, 2.3, 1.43, 2.31, 1.43, 2.31, 1.43, 2.31, 1.43, 2.31, 1.43, 2.31, 1.43, 2.31, 1.44, 2.24]}, "r²SCAN+rVV10_interfaces": {"bottom": {"outermost_cations_to_the_electrode's_first_plane_A": 1.94, "that_plane's_buckling_A": 0.27, "outermost_non-metals'_heights_beyond_those_cations_A": {"O": [-0.19, -0.19]}, "contacts_from_the_film_to_the_electrode": [{"pair": "Ti–O", "per_nm2": 6.6, "shortest_and_mean_A": [1.8, 1.8]}, {"pair": "O–Sr", "per_nm2": 26.6, "shortest_and_mean_A": [2.98, 2.98]}, {"pair": "Ti–Sr", "per_nm2": 26.6, "shortest_and_mean_A": [3.44, 3.44]}, {"pair": "Pb–Sr", "per_nm2": 6.6, "shortest_and_mean_A": [3.99, 3.99]}], "the_film_is_reconstructed_here": "Its atoms under the outermost cations lie up to 0.6 Å from the bulk's sites.", "Bader_charge_of_the_electrode's_nearer_half_e_per_nm2": -0.23, "outermost_non-metals'_mean_Bader_charges_e": {"O": -1.29}, "search": "Of 2 structures relaxed on PET-MAD, no other was distinct and low enough to try in DFT."}, "top": {"outermost_cations_to_the_electrode's_first_plane_A": 2.57, "that_plane's_buckling_A": 0.0, "outermost_non-metals'_heights_beyond_those_cations_A": {"O": [0.3, 0.31]}, "contacts_from_the_film_to_the_electrode": [{"pair": "O–Ag", "per_nm2": 13.3, "shortest_and_mean_A": [2.26, 2.27]}, {"pair": "Ti–Ag", "per_nm2": 26.6, "shortest_and_mean_A": [3.22, 3.22]}], "Bader_charge_of_the_electrode's_nearer_half_e_per_nm2": 2.16, "outermost_non-metals'_mean_Bader_charges_e": {"O": -1.19}, "search": "PET-MAD relaxed 4 structures, and DFT tried 2. In J/m² over the chosen one, as the mean of both polarities, they had 0.00, 0.25 in r²SCAN+rVV10, roughly, and 0.00, 0.32 on PET-MAD."}}, "r²SCAN+rVV10_structure": {"formula": "Ti9O36Pb8Ag10Sr4Ru3", "cell_A": [[3.879, 0.0, 0.0], [0.0, 3.879, 0.0], [0.0, 1.939, 60.365]], "atoms_x_y_z_A": "O 1.94 1.94 -13.99; Sr 0.00 0.00 -13.71; Ru 1.94 1.94 -11.97; O 0.00 1.94 -11.93; O 1.94 0.00 -11.93; O 1.94 1.94 -9.90; Sr 0.00 0.00 -9.89; Ru 1.94 1.94 -7.90; O 0.00 1.94 -7.88; O 1.94 0.00 -7.88; Sr 0.00 0.00 -5.94; O 1.94 1.94 -5.86; Ru 1.94 1.94 -3.89; O 0.00 1.94 -3.79; O 1.94 0.00 -3.79; Sr 0.00 0.00 -2.07; O 1.94 1.94 -1.80; Ti 1.94 1.94 0.00; O 1.94 0.00 0.19; O 0.00 1.94 0.19; Pb 0.00 0.00 1.92; O 1.94 1.94 2.21; Ti 1.94 1.94 4.04; O 1.94 0.00 4.28; O 0.00 1.94 4.28; Pb 0.00 0.00 5.97; O 1.94 1.94 6.28; Ti 1.94 1.94 8.09; O 1.94 0.00 8.34; O 0.00 1.94 8.34; Pb 0.00 0.00 10.04; O 1.94 1.94 10.34; Ti 1.94 1.94 12.16; O 1.94 0.00 12.41; O 0.00 1.94 12.41; Pb 0.00 0.00 14.10; O 1.94 1.94 14.41; Ti 1.94 1.94 16.23; O 1.94 0.00 16.47; O 0.00 1.94 16.47; Pb 0.00 0.00 18.17; O 1.94 1.94 18.48; Ti 1.94 1.94 20.29; O 1.94 0.00 20.54; O 0.00 1.94 20.54; Pb 0.00 0.00 22.23; O 1.94 1.94 22.54; Ti 1.94 1.94 24.36; O 1.94 0.00 24.60; O 0.00 1.94 24.60; Pb 0.00 0.00 26.30; O 1.94 1.94 26.60; Ti 1.94 1.94 28.42; O 1.94 0.00 28.68; O 0.00 1.94 28.68; Pb 0.00 0.00 30.41; O 1.94 1.94 30.66; Ti 1.94 1.94 32.44; O 1.94 0.00 32.74; O 0.00 1.94 32.75; Ag 1.94 0.00 35.01; Ag 0.00 1.94 35.01; Ag 1.94 1.94 37.15; Ag 0.00 0.00 37.17; Ag 1.94 0.00 39.36; Ag 0.00 1.94 39.36; Ag 1.94 1.94 41.53; Ag 0.00 0.00 41.54; Ag 0.00 1.94 43.53; Ag 1.94 0.00 44.00"}}, "polarised_downwards": {"outcome": "It stays polar, with 73% of the bulk's polarisation across its middle.", "between_the_outermost_cation_planes_A": 32.4, "barriers_at_the_bottom_and_top_eV": {"HSE06's edges on r²SCAN+rVV10's line-up": {"for_electrons": [1.4], "for_holes": [1.47]}, "r²SCAN+rVV10": {"for_electrons": [-0.34, 0.88], "for_holes": [2.31, 1.1]}, "PBEsol": {"for_electrons": [-0.34, 0.74], "for_holes": [1.97, 0.89]}, "LDA": {"for_electrons": [-0.34, 0.69], "for_holes": [1.91, 0.88]}, "RPBE": {"for_electrons": [-0.33, 0.77], "for_holes": [2.04, 0.94]}, "TASK": {"for_electrons": [-0.35, 1.03], "for_holes": [2.83, 1.45]}, "PBEsol_on_a_finer_k-mesh": {"for_electrons": [-0.27, 0.84], "for_holes": [1.9, 0.78]}, "r²SCAN+rVV10_with_spin": {"for_electrons": [-0.34, 0.85], "for_holes": [2.31, 1.12]}}, "r²SCAN+rVV10_in_the_middle": {"upward_polarisation_of_its_structure_at_no_field_uC_per_cm2": -67.4, "upward_displacement_field_uC_per_cm2": -65.1, "strain_across_the_film_percent": -2.8}, "r²SCAN+rVV10_cation_planes_from_the_bottom": {"height_A": [0.0, 1.92, 4.03, 5.96, 8.08, 10.02, 12.14, 14.08, 16.2, 18.14, 20.26, 22.2, 24.32, 26.27, 28.38, 30.37, 32.4], "cations'_offset_above_their_layer's_anions_A": [-0.18, -0.29, -0.23, -0.3, -0.24, -0.31, -0.24, -0.31, -0.25, -0.3, -0.25, -0.31, -0.25, -0.3, -0.26, -0.25, -0.3], "that_offset_in_the_bulk_A": [-0.34, -0.47, -0.34, -0.47, -0.34, -0.47, -0.34, -0.47, -0.34, -0.47, -0.34, -0.47, -0.34, -0.47, -0.34, -0.47, -0.34], "states_at_the_Fermi_level_per_eV_and_cation": [0.24, 0.0043, 0.32, 0.0025, 0.073, 0.00068, 0.0022, 7.6e-05, 2.2e-05, 8.8e-06, 5.7e-06, 5.8e-06, 6.2e-05, 0.00012, 0.0018, 0.0036, 0.017], "cations'_mean_Bader_charge_e": [2.27, 1.43, 2.3, 1.43, 2.31, 1.43, 2.31, 1.43, 2.31, 1.43, 2.31, 1.43, 2.31, 1.43, 2.31, 1.44, 2.24]}, "r²SCAN+rVV10_interfaces": {"bottom": {"outermost_cations_to_the_electrode's_first_plane_A": 1.94, "that_plane's_buckling_A": 0.27, "outermost_non-metals'_heights_beyond_those_cations_A": {"O": [-0.18, -0.18]}, "contacts_from_the_film_to_the_electrode": [{"pair": "Ti–O", "per_nm2": 6.6, "shortest_and_mean_A": [1.8, 1.8]}, {"pair": "O–Sr", "per_nm2": 26.6, "shortest_and_mean_A": [2.98, 2.98]}, {"pair": "Ti–Sr", "per_nm2": 26.6, "shortest_and_mean_A": [3.44, 3.44]}, {"pair": "Pb–Sr", "per_nm2": 6.6, "shortest_and_mean_A": [3.99, 3.99]}], "Bader_charge_of_the_electrode's_nearer_half_e_per_nm2": -0.22, "outermost_non-metals'_mean_Bader_charges_e": {"O": -1.29}, "search": "Of 2 structures relaxed on PET-MAD, no other was distinct and low enough to try in DFT."}, "top": {"outermost_cations_to_the_electrode's_first_plane_A": 2.56, "that_plane's_buckling_A": 0.0, "outermost_non-metals'_heights_beyond_those_cations_A": {"O": [0.29, 0.3]}, "contacts_from_the_film_to_the_electrode": [{"pair": "O–Ag", "per_nm2": 13.3, "shortest_and_mean_A": [2.26, 2.27]}, {"pair": "Ti–Ag", "per_nm2": 26.6, "shortest_and_mean_A": [3.21, 3.22]}], "Bader_charge_of_the_electrode's_nearer_half_e_per_nm2": 2.14, "outermost_non-metals'_mean_Bader_charges_e": {"O": -1.19}, "search": "PET-MAD relaxed 4 structures, and DFT tried 2. In J/m² over the chosen one, as the mean of both polarities, they had 0.00, 0.25 in r²SCAN+rVV10, roughly, and 0.00, 0.32 on PET-MAD."}}, "r²SCAN+rVV10_structure": {"formula": "Ti9O36Pb8Sr4Ru3Ag10", "cell_A": [[3.879, 0.0, 0.0], [0.0, 3.879, 0.0], [0.0, 1.939, 60.364]], "atoms_x_y_z_A": "O 1.94 1.94 -14.00; Sr 0.00 0.00 -13.72; Ru 1.94 1.94 -11.98; O 0.00 1.94 -11.94; O 1.94 0.00 -11.94; Sr 0.00 0.00 -9.90; O 1.94 1.94 -9.90; Ru 1.94 1.94 -7.91; O 0.00 1.94 -7.88; O 1.94 0.00 -7.88; Sr 0.00 0.00 -5.95; O 1.94 1.94 -5.87; Ru 1.94 1.94 -3.89; O 0.00 1.94 -3.79; O 1.94 0.00 -3.79; Sr 0.00 0.00 -2.07; O 1.94 1.94 -1.80; Ti 1.94 1.94 0.00; O 1.94 0.00 0.18; O 0.00 1.94 0.18; Pb 0.00 0.00 1.92; O 1.94 1.94 2.21; Ti 1.94 1.94 4.03; O 1.94 0.00 4.27; O 0.00 1.94 4.27; Pb 0.00 0.00 5.96; O 1.94 1.94 6.27; Ti 1.94 1.94 8.08; O 1.94 0.00 8.33; O 0.00 1.94 8.33; Pb 0.00 0.00 10.02; O 1.94 1.94 10.32; Ti 1.94 1.94 12.14; O 1.94 0.00 12.38; O 0.00 1.94 12.38; Pb 0.00 0.00 14.08; O 1.94 1.94 14.38; Ti 1.94 1.94 16.20; O 0.00 1.94 16.44; O 1.94 0.00 16.45; Pb 0.00 0.00 18.14; O 1.94 1.94 18.44; Ti 1.94 1.94 20.26; O 1.94 0.00 20.51; O 0.00 1.94 20.51; Pb 0.00 0.00 22.20; O 1.94 1.94 22.51; Ti 1.94 1.94 24.32; O 1.94 0.00 24.57; O 0.00 1.94 24.57; Pb 0.00 0.00 26.27; O 1.94 1.94 26.57; Ti 1.94 1.94 28.38; O 1.94 0.00 28.64; O 0.00 1.94 28.64; Pb 0.00 0.00 30.37; O 1.94 1.94 30.62; Ti 1.94 1.94 32.40; O 1.94 0.00 32.70; O 0.00 1.94 32.70; Ag 1.94 0.00 34.96; Ag 0.00 1.94 34.97; Ag 1.94 1.94 37.11; Ag 0.00 0.00 37.12; Ag 1.94 0.00 39.31; Ag 0.00 1.94 39.32; Ag 1.94 1.94 41.50; Ag 0.00 0.00 41.50; Ag 0.00 1.94 43.50; Ag 1.94 0.00 43.97"}}, "notes_on_the_results": {"doubts": ["The top electrode is strained by up to 5.0%.", "With the film polarised upwards, it didn't keep its starting state throughout. Its polarisation reversed.", "With the film polarised upwards, a finer k-mesh moves PBEsol's barriers by up to 0.101 eV (6.0% of its gap), and the voltage across the film from 1.081 to 1.111 V (by 3%).", "With the film polarised upwards, in r²SCAN+rVV10 a band edge at a face is past the Fermi level, so carriers have spilled into the film. ", "With the film polarised downwards, a finer k-mesh moves PBEsol's barriers by up to 0.105 eV (6.2% of its gap), and the voltage across the film from 1.081 to 1.116 V (by 3%).", "With the film polarised downwards, in r²SCAN+rVV10 a band edge at a face is past the Fermi level, so carriers have spilled into the film. "]}, "run_times": ["r²SCAN+rVV10 relaxation of the film's bulk crystal in VASP (5 atoms): 538 s on 32 vCPUs (AMD EPYC).", "r²SCAN+rVV10, PBEsol, LDA, RPBE, TASK band edges of the film's bulk crystal in VASP (5 atoms): 48 s on 32 vCPUs (AMD EPYC).", "r²SCAN+rVV10, HSE06 band edges of the film's bulk crystal in VASP (5 atoms): 689 s on 32 vCPUs (AMD EPYC).", "r²SCAN+rVV10 Berry phases and PBEsol optical permittivity of the film's bulk crystal in VASP (5 atoms): 880 s on 32 vCPUs (AMD EPYC).", "r²SCAN+rVV10 relaxation of an electrode's bulk crystal in VASP, 2 runs (4 to 5 atoms): 285 to 482 s each on 16 vCPUs (AMD EPYC).", "search for an interface's structure with the learned potential PET-MAD, 4 runs (28 to 35 atoms): 30 to 52 s each on 8 vCPUs (AMD EPYC, Intel Xeon).", "first relaxation of a capacitor with the learned potential PET-MAD, 4 runs (33 to 70 atoms): 11 to 19 s each on 8 vCPUs (AMD EPYC).", "r²SCAN+rVV10 relaxation of a capacitor in VASP, with steps from PET-MAD, 9 runs (33 to 70 atoms): 486 to 5,168 s each on 32 vCPUs (AMD EPYC, Intel Xeon).", "search for the contact between two electrodes with the learned potential PET-MAD (27 atoms): 90 s on 32 vCPUs (AMD EPYC).", "r²SCAN+rVV10 single point of a capacitor in VASP, with Bader charges by critic2, 4 runs (70 atoms): 827 to 1,087 s each on 32 vCPUs (Intel Xeon).", "PBEsol, LDA, RPBE single points of a capacitor in VASP, 2 runs (70 atoms): 1,281 to 1,464 s each on 32 vCPUs (AMD EPYC).", "PBEsol single point of a capacitor in VASP, 2 runs (70 atoms): 927 to 1,095 s each on 32 vCPUs (AMD EPYC, Intel Xeon).", "r²SCAN+rVV10 single point of a capacitor with spin in VASP, 2 runs (70 atoms): 3,210 to 3,571 s each on 32 vCPUs (Intel Xeon).", "TASK single point of a capacitor in VASP, 2 runs (70 atoms): 781 to 1,185 s each on 32 vCPUs (AMD EPYC, Intel Xeon).", "r²SCAN+rVV10 band edges and Berry phase of a crystal that repeats the film's middle in VASP, 2 runs (5 atoms): 134 to 139 s each on 32 vCPUs (AMD EPYC)."]}